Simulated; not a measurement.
{"formula": "CoICl", "space_group": "Pna2_1", "property": "band gap", "method": {"name": "HSE06, without phonons or spin–orbit coupling, but for the values that name the coupling", "program": "dft", "known_error": "In our tests on 44 magnetic insulators of 3d metals, HSE06 missed the measured gap, mostly an edge of absorption, by 0.7 eV on average, and was usually too wide."}, "notes": ["Excitations within a partly filled d shell can absorb light far below this gap.", "That is with the moments along c, and is only an estimate, since a magnet's band edges may be other states in the two methods.", "The remaining notes are on the crystal's structure and ground state.", "r²SCAN+U+rVV10 can choose the wrong magnetic order, or give one to a crystal that really has none."], "values": {"band_gap_eV": 3.18, "gap_type": "direct", "valence_top_at": "Γ", "conduction_bottom_at": "Γ", "least_direct_gap_eV": 3.18, "band_gap_with_spin_orbit_eV": 3.11, "sizes_of_the_largest_moments_within_atomic_spheres_μB": {"Co": 2.56}}, "structure": {"cell": {"a": 6.678, "b": 8.245, "c": 6.686}, "sites": [["Co", "4a", 0.0885, 0.1387, 0], ["I", "4a", 0.0935, 0.1254, 0.3902], ["Cl", "4a", 0.0874, 0.641, 0.3886]], "relaxed_in": "r²SCAN+U+rVV10 (U = 2.3 eV on Co)", "starting_structure": "a calculated one, made by putting other elements into a structure from the Materials Project or the Crystallography Open Database and relaxing it with the learned potential PET-OMat"}, "ground_state": {"method": "r²SCAN+U+rVV10", "program": "dft", "energy_above_hull_meV_per_atom": 59, "band_gap_eV": 2.35, "band_gap_with_spin_orbit_eV": 2.28, "magnetic_order": "antiferromagnetic"}, "notes_on_the_results": {"notes": ["The gap with spin–orbit coupling is HSE06's, less the 0.07 eV that the coupling takes from the gap in r²SCAN+U+rVV10 on this structure."]}, "run_times": {"this_property": ["HSE06 single point with band energies (12 atoms, 3×3×3 k-mesh, bands at 7 k-points, spin-polarised): 88 s on 16 vCPUs (Intel Xeon)."]}}